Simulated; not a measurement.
{"series": "Ir(EtCp)(cod)* → Ir(cyclo[CH2CH2CHCHCH2CHCHCH])(EtCp)* + H* (EtCp is ethylcyclopentadienyl, C7H9) (cod is 1,5-cyclooctadiene, C8H12) on IrAl(110)", "what_changes": "the layer that covers the face", "about": "These values are gathered from the members' own records, and the series may have further members that aren't given here. A pair of members is compared in the methods that have both. The methods disagree on it if two put it in opposite orders, each by more than any stated margin, and it's otherwise too close to tell if one is within that margin. Signs are counted likewise. A percentage is null where the mean size is within the margin. Agreement between methods doesn't show that they're right.", "quantities": [{"quantity": "the top above the free molecule, in eV", "methods_and_checks": ["Plane-wave PAW DFT. rev-vdW-DF2 made the structures and vibrations, from starts that learned potentials proposed, and r²SCAN+rVV10, optB88-vdW and RPBE are single points on those structures. optB88-vdW is close kin to rev-vdW-DF2, so their agreement shows little. RPBE has no dispersion, so it binds large fragments too weakly, to the slab and to each other. A star marks what is adsorbed. Energies are electronic, with no zero-point energy unless they say so. PET-MAD ran with D3 dispersion. A covered cell keeps its whole layer, and no barrier to getting through that is counted. Against 15 barriers of small molecules on Ru, Rh, Ir and NiAl, derived from measurements (three are those of functionals that match molecular beams, one of them RPBE), the mean absolute error was 0.41 eV (46% of the mean size) in rev-vdW-DF2, 0.50 (55%) in r²SCAN+rVV10, 0.35 (39%) in optB88-vdW and 0.16 (18%) in RPBE. On average rev-vdW-DF2 put the 7 from the gas 0.56 eV (77%) too low, the 5 splittings on the surface 0.29 eV (31%) too low and the 3 recombinations 0.28 eV (22%) too high. In rev-vdW-DF2, 29 differences between them of over 0.2 eV (0.87 on average) were 58% off, and 86% had the right sign. So rev-vdW-DF2 missed our pass mark (0.2 eV and 25%, with differences under 50% off and 85% right in sign). RPBE met it. Trends between faces are barely tested. No measured case had a halogen, a precursor or a large ligand, or was on Mo or a silicide. That check is of clean faces. Among spectators only two values were checked, water's binding among O on Ru and CO's barrier to burning among O on Rh (with 0.44 of a layer, against the measured 0.5), and the mean absolute error was 0.18 eV (20% of the mean size) in rev-vdW-DF2, 0.33 (37%) in r²SCAN+rVV10, 0.18 (21%) in optB88-vdW and 0.27 (30%) in RPBE. These are too few for a pass."], "members": [{"member": "none", "rev-vdW-DF2": -0.49, "r²SCAN+rVV10": -0.76, "optB88-vdW": -0.54, "RPBE": 1.08}, {"member": "Al*, 8 in the cell, or 4.5 a nm²", "rev-vdW-DF2": -1.92, "r²SCAN+rVV10": -2.27, "optB88-vdW": -2.09, "RPBE": -0.27}], "agreement": {"margin": 0.05, "all methods but RPBE": {"on_each_member's_sign": {"agree": 2, "disagree": 0}, "on_each_pair's_order": {"agree": 1, "disagree": 0}}, "all methods": {"on_each_member's_sign": {"agree": 1, "disagree": 1}, "on_each_pair's_order": {"agree": 1, "disagree": 0}}, "r²SCAN+rVV10 against rev-vdW-DF2": {"on_each_member's_sign": {"agree": 2, "disagree": 0}, "on_each_pair's_order": {"agree": 1, "disagree": 0}, "mean_difference": -0.31, "mean_absolute_difference_as_percent_of_the_mean_size": 25.7, "mean_absolute_difference_in_changes_between_members_as_percent_of_their_mean_size": 5.6}, "optB88-vdW against rev-vdW-DF2": {"on_each_member's_sign": {"agree": 2, "disagree": 0}, "on_each_pair's_order": {"agree": 1, "disagree": 0}, "mean_difference": -0.11, "mean_absolute_difference_as_percent_of_the_mean_size": 9.1, "mean_absolute_difference_in_changes_between_members_as_percent_of_their_mean_size": 8.4}, "RPBE against rev-vdW-DF2": {"on_each_member's_sign": {"agree": 1, "disagree": 1}, "on_each_pair's_order": {"agree": 1, "disagree": 0}, "mean_difference": 1.61, "mean_absolute_difference_as_percent_of_the_mean_size": 133.6, "mean_absolute_difference_in_changes_between_members_as_percent_of_their_mean_size": 5.6}}}]}